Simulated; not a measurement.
{"material": "amorphous Zr₀.₆Y₀.₄O₁.₈ on monolayer MoS₂", "family": "amorphous insulators on monolayer channels", "design": {"channel": "MoS2", "host": "Zr", "guest": "Y", "share": 0.4, "nitrogen": 0}, "what": "one periodic stack of amorphous Zr₀.₆Y₀.₄O₁.₈ and monolayer MoS₂, with two interfaces", "formula": "Mo12Y16Zr24H8O76S24", "method": "A stack is periodic, with one perfect trigonal prismatic sheet of 12 formula units between the two faces of a film of the insulator. The film was melted and quenched alone by the learned potential PET-MAD, with every mass set to 25 u, and four hydrogens on each face, which extra anions balance (two H₂O in an oxide). Restraints kept it within 21 Å, the anions apart, and each hydrogen on an anion near its face. That potential, with D3's dispersion, laid the sheet on the film and set the stack's height. Then r²SCAN+rVV10 relaxed its atoms for up to about eight steps at Γ, and r²SCAN at one other k-point lined up the sheet and the film's middle by the potentials at their atoms. The insulator's edges are medians over 6 cells of the glass alone, which PET-MAD quenched and r²SCAN relaxed. They are from PBE0 with 1/ε∞ of exact exchange, in one snapshot of PET-MAD's zero-point and 300 K vibrations. The sheet is cut from the 2H crystal, as r²SCAN+rVV10 relaxes that. Its edges are the free sheet's in HSE06, each moved as spin–orbit coupling moves r²SCAN's. The code is our DFT code, but for the crystal, the spin–orbit shifts and the glass's ε∞, which are VASP's.", "check_against_measurements": {"summary": "This method failed its check, against 20 barriers for holes by photoemission on MoS₂ and WS₂ of one or more layers. A change of insulator was 1.31 eV off (root mean square), where 0.5 was allowed and predicting no change gives 1.28. The values were 1.0 eV off, and the worst, one each of TiO₂ and ZnO, 2.5 eV. Three changes of channel on silica were 0.95 eV off, against 0.57. Six conduction edges by internal photoemission were from 0.4 eV too low to 1.4 eV too high. These figures are from before hydrogen was tethered to the anions in the melt. The channel's gap, which the barrier for electrons subtracts, is unchecked, as are the density, the permittivity and the bonds.", "properties": {}}, "caveats": ["The barriers rest on the dipoles of the film's faces, which the potential and the assumed amount of hydrogen set, and the standard errors leave that out. The potential feels no long-range field, and nothing keeps a film unpolarised. So a stack's barriers are for the film's middle, between faces whose own can differ by 2 eV. An insulator that is grown on a sheet may meet it quite differently, and its screening of the sheet's gap isn't included.", "A stack has a gap if r²SCAN gives it over 0.3 eV at its one k-point. The others are averaged in, and the mean is unsound if they are the majority.", "By our own rule, a cell is partly crystallised if its cations' strongest Bragg peak is over half a perfect crystal's. Glassy ones have 0.15 to 0.4 of it, and some lie between.", "The hybrid's gaps of these glasses can miss those of real films by about 2 eV either way. Silica's is 9.9 eV against a measured 8.9 (Afanas'ev and Stesmans, 2000).", "The quick quench leaves defects in some films, such as molecules of water, or silicon with under four anions."], "against_photoemission": "This very pair wasn't compared. In the check's ZrO₂ on monolayer MoS₂, the barrier for holes is 1.51 eV below one group's measured value. In the check's ZrO₂ on multilayer MoS₂, the barrier for holes is 0.23 eV above one group's measured value. Those two groups' measurements conflict by about 1.7 eV, once the calculated change with thickness is allowed for. This design may miss by another amount.", "this_stack": {"electron_barrier_ev": 2.618, "hole_barrier_ev": 0.983, "r2scan_gap_at_one_k_point_ev": 1.671}, "mean_of_all_stacks": {"electron_barrier_ev": 2.706, "hole_barrier_ev": 0.896, "percent_with_a_gap": 100.0}, "partly_crystallised": false, "strongest_bragg_peak_of_the_cations": 0.477, "closest_pair_across_without_hydrogen": {"atoms": "S–O", "angstrom": 3.02}, "hydrogens_on_no_anion": 0, "oxygens_with_two_or_more_hydrogens": 0, "quench_ps": 14.1, "structure_from_learned_potential": {"lattice_angstrom": [[11.0, 0.0, 0.0], [-5.5, 9.526, 0.0], [0.0, 0.0, 25.031]], "sites_fractional": [["Mo", 0.1603, 0.6603, 0.0564], ["S", 0.8271, 0.3274, 0.9948], ["S", 0.828, 0.328, 0.1191], ["Mo", 0.3286, 0.9935, 0.0549], ["S", 0.9933, 0.6586, 0.9939], ["S", 0.9937, 0.6615, 0.1184], ["Mo", 0.1618, 0.1611, 0.0545], ["S", 0.827, 0.8258, 0.994], ["S", 0.8284, 0.8268, 0.1183], ["Mo", 0.3273, 0.4925, 0.0562], ["S", 0.9927, 0.1597, 0.9936], ["S", 0.9952, 0.1586, 0.1172], ["Mo", 0.4928, 0.8258, 0.0569], ["S", 0.1608, 0.4932, 0.9942], ["S", 0.1617, 0.4942, 0.1183], ["Mo", 0.4934, 0.3268, 0.0558], ["S", 0.1609, 0.9928, 0.9928], ["S", 0.1618, 0.9938, 0.1148], ["Mo", 0.6608, 0.6597, 0.0565], ["S", 0.3285, 0.3283, 0.9933], ["S", 0.3264, 0.3257, 0.1177], ["Mo", 0.8274, 0.9923, 0.0562], ["S", 0.494, 0.66, 0.9945], ["S", 0.4933, 0.6591, 0.1186], ["Mo", 0.6602, 0.1615, 0.057], ["S", 0.3277, 0.8254, 0.9939], ["S", 0.3263, 0.8278, 0.1186], ["Mo", 0.8273, 0.4939, 0.0567], ["S", 0.4956, 0.1615, 0.9936], ["S", 0.4914, 0.1602, 0.118], ["Mo", 0.9933, 0.8254, 0.0553], ["S", 0.6616, 0.494, 0.9942], ["S", 0.6599, 0.4928, 0.1185], ["Mo", 0.9941, 0.3267, 0.0563], ["S", 0.6596, 0.9941, 0.9956], ["S", 0.6608, 0.9938, 0.1188], ["Y", 0.6647, 0.9898, 0.7352], ["Y", 0.3835, 0.114, 0.2786], ["O", 0.0307, 0.2022, 0.4925], ["O", 0.7723, 0.7497, 0.3833], ["O", 0.7616, 0.1859, 0.4365], ["O", 0.3174, 0.2788, 0.2947], ["O", 0.6213, 0.3086, 0.5019], ["O", 0.4877, 0.4788, 0.7849], ["O", 0.3099, 0.5722, 0.2845], ["Zr", 0.2853, 0.3446, 0.7473], ["O", 0.1478, 0.659, 0.6851], ["O", 0.7693, 0.6361, 0.8366], ["O", 0.2349, 0.9281, 0.7583], ["Zr", 0.0997, 0.0631, 0.5096], ["O", 0.5192, 0.0044, 0.4842], ["Zr", 0.2243, 0.9787, 0.4081], ["O", 0.5934, 0.217, 0.34], ["O", 0.397, 0.6493, 0.3822], ["O", 0.6618, 0.5868, 0.4944], ["Zr", 0.388, 0.7714, 0.3192], ["Zr", 0.7679, 0.5614, 0.5667], ["O", 0.8706, 0.0694, 0.5883], ["Zr", 0.5064, 0.6005, 0.5617], ["O", 0.8206, 0.0414, 0.2692], ["O", 0.3628, 0.8834, 0.3927], ["O", 0.0313, 0.3588, 0.6596], ["O", 0.6379, 0.788, 0.7705], ["O", 0.7189, 0.7133, 0.5946], ["O", 0.9663, 0.8537, 0.6923], ["O", 0.2199, 0.9594, 0.4995], ["Zr", 0.8408, 0.7166, 0.4502], ["O", 0.7704, 0.1919, 0.6882], ["O", 0.1585, 0.589, 0.5788], ["O", 0.119, 0.3581, 0.7713], ["Y", 0.7479, 0.0259, 0.5047], ["O", 0.0267, 0.4126, 0.4359], ["O", 0.1531, 0.1687, 0.6971], ["O", 0.4718, 0.8978, 0.6844], ["Zr", 0.7119, 0.1702, 0.286], ["O", 0.0887, 0.0295, 0.5903], ["O", 0.9042, 0.3296, 0.5382], ["O", 0.3384, 0.58, 0.7202], ["Zr", 0.7377, 0.9005, 0.3548], ["O", 0.3337, 0.8888, 0.2759], ["O", 0.8716, 0.6596, 0.2923], ["Zr", 0.1016, 0.0033, 0.7456], ["Y", 0.1565, 0.4478, 0.5156], ["O", 0.5313, 0.4587, 0.371], ["O", 0.8915, 0.4706, 0.7532], ["Zr", 0.0589, 0.2369, 0.4103], ["O", 0.1479, 0.009, 0.2345], ["O", 0.5534, 0.4532, 0.5891], ["O", 0.5832, 0.165, 0.2355], ["O", 0.4122, 0.3867, 0.6825], ["Y", 0.7346, 0.4806, 0.3337], ["Zr", 0.8466, 0.2308, 0.6113], ["O", 0.9103, 0.5889, 0.5064], ["Zr", 0.7751, 0.8126, 0.8271], ["O", 0.3164, 0.2224, 0.522], ["Zr", 0.8834, 0.8952, 0.6236], ["Y", 0.4355, 0.761, 0.4582], ["Y", 0.5685, 0.6455, 0.6994], ["O", 0.0873, 0.61, 0.2282], ["O", 0.8364, 0.1552, 0.7875], ["O", 0.4203, 0.1473, 0.4283], ["O", 0.3536, 0.8972, 0.573], ["Zr", 0.4302, 0.1019, 0.5308], ["O", 0.4466, 0.6766, 0.6249], ["Zr", 0.4246, 0.1062, 0.7909], ["O", 0.7159, 0.88, 0.8874], ["O", 0.1426, 0.646, 0.3358], ["Zr", 0.5575, 0.0734, 0.405], ["Zr", 0.0867, 0.4756, 0.2749], ["Y", 0.4657, 0.3793, 0.456], ["O", 0.2703, 0.3587, 0.4169], ["Y", 0.9338, 0.6304, 0.6822], ["Y", 0.2761, 0.2368, 0.6155], ["O", 0.9521, 0.7241, 0.6005], ["O", 0.8981, 0.8868, 0.4967], ["O", 0.9301, 0.0715, 0.3612], ["O", 0.6469, 0.0951, 0.5797], ["O", 0.9608, 0.9623, 0.8011], ["O", 0.0694, 0.3019, 0.2314], ["O", 0.1885, 0.9904, 0.3319], ["O", 0.12, 0.3367, 0.3356], ["Zr", 0.3505, 0.4515, 0.3433], ["Y", 0.6909, 0.4526, 0.7892], ["O", 0.2674, 0.4227, 0.5885], ["Zr", 0.8149, 0.367, 0.4746], ["O", 0.4839, 0.9617, 0.7899], ["O", 0.5737, 0.8172, 0.5378], ["O", 0.6576, 0.9084, 0.4263], ["Y", 0.0854, 0.1458, 0.2868], ["Y", 0.3158, 0.7777, 0.7422], ["O", 0.5568, 0.2572, 0.8473], ["O", 0.7963, 0.4359, 0.622], ["Y", 0.5856, 0.3324, 0.6602], ["O", 0.8686, 0.3685, 0.2985], ["O", 0.846, 0.5106, 0.4096], ["Zr", 0.5123, 0.8943, 0.606], ["O", 0.5872, 0.7747, 0.2939], ["O", 0.3915, 0.5507, 0.4951], ["O", 0.1249, 0.0846, 0.4268], ["O", 0.6015, 0.9858, 0.3359], ["O", 0.7066, 0.5489, 0.7075], ["Y", 0.0864, 0.7809, 0.2728], ["O", 0.5526, 0.242, 0.7412], ["O", 0.0477, 0.78, 0.423], ["O", 0.2767, 0.1777, 0.7883], ["Zr", 0.9445, 0.3282, 0.7366], ["Zr", 0.2234, 0.5409, 0.6459], ["O", 0.7239, 0.8861, 0.6695], ["Y", 0.1306, 0.7546, 0.5458], ["Zr", 0.0736, 0.6106, 0.4106], ["O", 0.2038, 0.6661, 0.4749], ["O", 0.4312, 0.1652, 0.608], ["H", 0.775, 0.9805, 0.2391], ["H", 0.0571, 0.2918, 0.1932], ["H", 0.5835, 0.6995, 0.2732], ["H", 0.1452, 0.0132, 0.1958], ["H", 0.8947, 0.1429, 0.8131], ["H", 0.4884, 0.5316, 0.8156], ["H", 0.6816, 0.9195, 0.9133], ["H", 0.5523, 0.2566, 0.8857]]}, "structure_after_r2scan": {"lattice_angstrom": [[11.0, 0.0, 0.0], [-5.5, 9.526, 0.0], [0.0, 0.0, 25.031]], "sites_fractional": [["Mo", 0.1631, 0.6707, 0.0494], ["S", 0.8296, 0.3375, 0.9872], ["S", 0.8307, 0.3378, 0.1123], ["Mo", 0.3308, 0.0038, 0.0485], ["S", 0.9962, 0.6695, 0.9866], ["S", 0.9968, 0.6716, 0.1118], ["Mo", 0.1638, 0.1714, 0.048], ["S", 0.8298, 0.8366, 0.9864], ["S", 0.8301, 0.8371, 0.1114], ["Mo", 0.3299, 0.5041, 0.0492], ["S", 0.9958, 0.1708, 0.9862], ["S", 0.9968, 0.1696, 0.1105], ["Mo", 0.4965, 0.8372, 0.0494], ["S", 0.1632, 0.5043, 0.9869], ["S", 0.1634, 0.5043, 0.1118], ["Mo", 0.4964, 0.3374, 0.049], ["S", 0.1635, 0.0035, 0.9859], ["S", 0.1637, 0.0043, 0.1094], ["Mo", 0.6633, 0.6707, 0.049], ["S", 0.3309, 0.3387, 0.9862], ["S", 0.3292, 0.3365, 0.1114], ["Mo", 0.8294, 0.0032, 0.0487], ["S", 0.4965, 0.6707, 0.9869], ["S", 0.4967, 0.6704, 0.1117], ["Mo", 0.6637, 0.1712, 0.0499], ["S", 0.3301, 0.8363, 0.9866], ["S", 0.3298, 0.8377, 0.1118], ["Mo", 0.8301, 0.5041, 0.0496], ["S", 0.4982, 0.1714, 0.9868], ["S", 0.4955, 0.1704, 0.1116], ["Mo", 0.9959, 0.8364, 0.0485], ["S", 0.6638, 0.504, 0.9868], ["S", 0.6627, 0.5039, 0.1117], ["Mo", 0.9966, 0.3377, 0.0491], ["S", 0.6627, 0.0051, 0.9873], ["S", 0.6638, 0.0037, 0.112], ["Y", 0.6577, 0.989, 0.7356], ["Y", 0.3877, 0.1126, 0.282], ["O", 0.0299, 0.1979, 0.4945], ["O", 0.7764, 0.7504, 0.3866], ["O", 0.7608, 0.1862, 0.4376], ["O", 0.3201, 0.2761, 0.2973], ["O", 0.6221, 0.3048, 0.5045], ["O", 0.4854, 0.4767, 0.7879], ["O", 0.314, 0.5704, 0.2867], ["Zr", 0.2838, 0.3432, 0.7496], ["O", 0.1401, 0.6479, 0.6901], ["O", 0.7682, 0.637, 0.8376], ["O", 0.2297, 0.9237, 0.7604], ["Zr", 0.1026, 0.0616, 0.5124], ["O", 0.5215, 0.0028, 0.4859], ["Zr", 0.2249, 0.9758, 0.4107], ["O", 0.5949, 0.216, 0.3407], ["O", 0.3931, 0.6455, 0.3855], ["O", 0.6634, 0.5846, 0.4977], ["Zr", 0.3904, 0.7697, 0.322], ["Zr", 0.7689, 0.5597, 0.5697], ["O", 0.8698, 0.0704, 0.5902], ["Zr", 0.5081, 0.5977, 0.5636], ["O", 0.8211, 0.041, 0.2703], ["O", 0.3624, 0.8814, 0.3947], ["O", 0.0279, 0.3545, 0.662], ["O", 0.642, 0.7902, 0.7696], ["O", 0.7171, 0.7076, 0.5997], ["O", 0.957, 0.8545, 0.6954], ["O", 0.2242, 0.9583, 0.5017], ["Zr", 0.8441, 0.7126, 0.4531], ["O", 0.765, 0.193, 0.6901], ["O", 0.1545, 0.5849, 0.5815], ["O", 0.1167, 0.356, 0.7735], ["Y", 0.7472, 0.0303, 0.5072], ["O", 0.028, 0.4098, 0.4378], ["O", 0.1517, 0.1676, 0.7001], ["O", 0.4618, 0.89, 0.687], ["Zr", 0.7135, 0.1669, 0.2873], ["O", 0.0877, 0.0285, 0.5932], ["O", 0.9017, 0.3246, 0.5395], ["O", 0.3374, 0.5756, 0.7219], ["Zr", 0.74, 0.8996, 0.3585], ["O", 0.3355, 0.8857, 0.2785], ["O", 0.8738, 0.6547, 0.2939], ["Zr", 0.0988, 0.0022, 0.7487], ["Y", 0.1561, 0.4452, 0.5182], ["O", 0.5343, 0.4579, 0.3737], ["O", 0.8854, 0.4658, 0.7566], ["Zr", 0.0611, 0.2346, 0.4126], ["O", 0.1507, 0.0052, 0.235], ["O", 0.5531, 0.4493, 0.5918], ["O", 0.5834, 0.1596, 0.2365], ["O", 0.4126, 0.3842, 0.6852], ["Y", 0.7361, 0.4774, 0.3358], ["Zr", 0.8451, 0.2322, 0.6135], ["O", 0.9103, 0.5853, 0.5094], ["Zr", 0.7718, 0.8118, 0.8277], ["O", 0.3185, 0.2191, 0.5251], ["Zr", 0.8809, 0.8954, 0.6245], ["Y", 0.4371, 0.7599, 0.4619], ["Y", 0.5664, 0.6408, 0.7001], ["O", 0.09, 0.6071, 0.2294], ["O", 0.8362, 0.1468, 0.7876], ["O", 0.4211, 0.1465, 0.4286], ["O", 0.3578, 0.8918, 0.5749], ["Zr", 0.4343, 0.0978, 0.5351], ["O", 0.4435, 0.6705, 0.6266], ["Zr", 0.4193, 0.1012, 0.7938], ["O", 0.6869, 0.8636, 0.8878], ["O", 0.1444, 0.6423, 0.3367], ["Zr", 0.5575, 0.0727, 0.4069], ["Zr", 0.0907, 0.4724, 0.2761], ["Y", 0.4667, 0.3749, 0.4589], ["O", 0.2727, 0.3547, 0.4193], ["Y", 0.9312, 0.6304, 0.6855], ["Y", 0.2775, 0.2351, 0.618], ["O", 0.9532, 0.7221, 0.6038], ["O", 0.9059, 0.8776, 0.5024], ["O", 0.9325, 0.0702, 0.3632], ["O", 0.6437, 0.0933, 0.5817], ["O", 0.9606, 0.9647, 0.8056], ["O", 0.0766, 0.2989, 0.2325], ["O", 0.1876, 0.988, 0.3339], ["O", 0.1235, 0.3344, 0.3377], ["Zr", 0.3526, 0.4493, 0.3462], ["Y", 0.6868, 0.4486, 0.792], ["O", 0.2626, 0.4171, 0.5912], ["Zr", 0.8157, 0.3673, 0.4764], ["O", 0.4793, 0.9556, 0.7933], ["O", 0.5781, 0.8158, 0.5405], ["O", 0.6598, 0.9074, 0.4293], ["Y", 0.0896, 0.1416, 0.2898], ["Y", 0.3101, 0.7704, 0.7459], ["O", 0.5528, 0.2535, 0.8498], ["O", 0.7968, 0.4332, 0.6244], ["Y", 0.5864, 0.3282, 0.6632], ["O", 0.8727, 0.3642, 0.299], ["O", 0.8495, 0.51, 0.4115], ["Zr", 0.5179, 0.8901, 0.6099], ["O", 0.5891, 0.773, 0.2974], ["O", 0.3915, 0.5488, 0.4976], ["O", 0.1239, 0.0801, 0.4292], ["O", 0.603, 0.9848, 0.3386], ["O", 0.7037, 0.5436, 0.7105], ["Y", 0.089, 0.7775, 0.2753], ["O", 0.5489, 0.2355, 0.7441], ["O", 0.0508, 0.7755, 0.4255], ["O", 0.2736, 0.1746, 0.7911], ["Zr", 0.9425, 0.3271, 0.7388], ["Zr", 0.2208, 0.5371, 0.6479], ["O", 0.7098, 0.8881, 0.6664], ["Y", 0.1322, 0.7539, 0.5481], ["Zr", 0.0794, 0.6083, 0.4122], ["O", 0.2048, 0.6634, 0.4778], ["O", 0.4307, 0.1602, 0.6117], ["H", 0.7713, 0.973, 0.2426], ["H", 0.0525, 0.2802, 0.1953], ["H", 0.5815, 0.6931, 0.2787], ["H", 0.1478, 0.0109, 0.1965], ["H", 0.9001, 0.1318, 0.8094], ["H", 0.4848, 0.529, 0.8187], ["H", 0.6306, 0.9073, 0.8826], ["H", 0.5481, 0.2536, 0.8882]]}, "definitions": "The barrier for holes is the channel's valence edge less the insulator's, and that for electrons is the insulator's conduction edge less the channel's. By our own rule, the glass's valence edge passes over one filled level for every 20 anions, which in oxides usually puts it 0.2 to 0.7 eV under the highest, and with nitrogen can put it further. Its conduction edge passes over up to as many empty levels that are spread over fewer than ten atoms.", "run_times": ["r²SCAN and HSE06 on the channel in our DFT code, 2 runs (3 to 12 atoms): 8 to 30 s each on 16 vCPUs (AMD EPYC, Intel Xeon).", "melt, quench and vibrations of the glass with PET-MAD, 6 runs (98 atoms): 1,517 to 1,562 s each on 4 vCPUs (AMD EPYC).", "r²SCAN relaxation of the glass in our DFT code, 6 runs (98 atoms): 111 to 409 s each on 16 vCPUs (AMD EPYC).", "levels of the glass in our DFT code, once with HSE06 and twice with dielectric-dependent PBE0, 6 runs (98 atoms): 197 to 481 s each on 16 vCPUs (AMD EPYC, Intel Xeon).", "melt and quench of the film with PET-MAD, 16 runs (124 atoms): 1,610 to 2,078 s each on 4 vCPUs (AMD EPYC).", "relaxation of the sheet on the film with PET-MAD and D3, 16 runs (160 atoms): 314 to 682 s each on 4 vCPUs (AMD EPYC, Intel Xeon).", "r²SCAN+rVV10 relaxation of the stack in our DFT code, 16 runs (160 atoms): 63 to 151 s each on 16 vCPUs (AMD EPYC, Intel Xeon)."]}